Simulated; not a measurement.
{"series": "Guests making the same hops into vacancies of amorphous Pd₈₀Si₂₀: hop 4, between sites of Pd", "what_changes": "the guest", "about": "These values are gathered from the members' own records, and the series may have further members that aren't given here. A pair of members is compared in the methods that have both. The methods disagree on it if two put it in opposite orders, each by more than any stated margin, and it's otherwise too close to tell if one is within that margin. Signs are counted likewise. A percentage is null where the mean size is within the margin. Agreement between methods doesn't show that they're right.", "quantities": [{"quantity": "the energy of putting the guest on that site, against both elements, in eV", "methods_and_checks": ["Plane-wave PAW DFT, on paths that a learned potential proposed, in cells of 100 to 120 atoms that learned potentials quenched. The other methods are single points on them, and PBEsol's and RPBE's are scaled to their own volumes. This missed its check. In 16 cases in Pd–Cu–Si and Fe–Ni–B glasses, changes between guests in the main method's mean activation over the host's own atom were set against those in measured activation energies of diffusion (as tabulated by Faupel et al., Rev. Mod. Phys., 2003). They were off by a mean of 0.92 eV, or 105% of their measured size, and 20 of the 45 over 0.3 eV had the right sign. No barrier, binding, substitution energy or vacancy's energy was checked by itself. Sites differ, and one guest's barriers in one host scatter by a median 60% of their mean."], "members": [{"member": "Be", "r²SCAN": 0.19, "PBEsol": 0.13, "RPBE": 0.11}, {"member": "B", "note": "With no vacancy beside it, the guest slid 1.9 Å off the site.", "r²SCAN": 1.21, "PBEsol": 1.22, "RPBE": 1.09}, {"member": "Na", "r²SCAN": 1.22, "PBEsol": 1.43, "RPBE": 1.25}, {"member": "Mg", "r²SCAN": -0.07, "PBEsol": -0.08, "RPBE": -0.13}, {"member": "Al", "r²SCAN": -0.28, "PBEsol": -0.36, "RPBE": -0.33}, {"member": "Si", "note": "With no vacancy beside it, the guest slid 1.7 Å off the site.", "r²SCAN": 0.01, "PBEsol": -0.17, "RPBE": -0.14}, {"member": "K", "r²SCAN": 2.39, "PBEsol": 2.83, "RPBE": 2.46}, {"member": "Ti", "r²SCAN": -0.28, "PBEsol": -0.37, "RPBE": -0.29}, {"member": "V", "r²SCAN": 0.69, "PBEsol": 0.9, "RPBE": 0.79}, {"member": "Cr"}, {"member": "Mn"}, {"member": "Fe"}, {"member": "Co"}, {"member": "Ni"}, {"member": "Cu", "r²SCAN": 0.56, "PBEsol": 0.53, "RPBE": 0.53}, {"member": "Zn", "r²SCAN": 0.37, "PBEsol": 0.34, "RPBE": 0.36}, {"member": "Ga", "r²SCAN": 0.37, "PBEsol": 0.24, "RPBE": 0.32}, {"member": "Y", "r²SCAN": -0.8, "PBEsol": -0.77, "RPBE": -0.84}, {"member": "Zr", "r²SCAN": -0.59, "PBEsol": -0.67, "RPBE": -0.61}, {"member": "Nb", "r²SCAN": 0.67, "PBEsol": 0.56, "RPBE": 0.59}, {"member": "Mo", "r²SCAN": 1.67, "PBEsol": 1.54, "RPBE": 1.52}, {"member": "Ru", "r²SCAN": 1.08, "PBEsol": 1.17, "RPBE": 1.03}, {"member": "Rh", "r²SCAN": 0.12, "PBEsol": 0.24, "RPBE": 0.14}, {"member": "Ag", "r²SCAN": 1.0, "PBEsol": 0.92, "RPBE": 0.97}, {"member": "In", "r²SCAN": 0.63, "PBEsol": 0.62, "RPBE": 0.72}, {"member": "Sn", "r²SCAN": 0.8, "PBEsol": 0.69, "RPBE": 0.73}, {"member": "Sb", "r²SCAN": 1.19, "PBEsol": 0.95, "RPBE": 1.03}, {"member": "La", "r²SCAN": -0.37, "PBEsol": -0.16, "RPBE": -0.41}, {"member": "Hf", "r²SCAN": -0.64, "PBEsol": -0.72, "RPBE": -0.65}, {"member": "Ta", "r²SCAN": 0.66, "PBEsol": 0.51, "RPBE": 0.55}, {"member": "W", "r²SCAN": 2.04, "PBEsol": 1.82, "RPBE": 1.84}, {"member": "Re", "r²SCAN": 2.05, "PBEsol": 2.0, "RPBE": 1.94}, {"member": "Ir", "r²SCAN": 0.56, "PBEsol": 0.71, "RPBE": 0.56}, {"member": "Pt", "r²SCAN": -0.12, "PBEsol": -0.01, "RPBE": -0.08}, {"member": "Au", "r²SCAN": 0.73, "PBEsol": 0.67, "RPBE": 0.7}, {"member": "Bi", "r²SCAN": 1.69, "PBEsol": 1.5, "RPBE": 1.45}]}, {"quantity": "the guest's binding to the vacancy, positive where they attract, in eV", "methods_and_checks": ["Plane-wave PAW DFT, on paths that a learned potential proposed, in cells of 100 to 120 atoms that learned potentials quenched. The other methods are single points on them, and PBEsol's and RPBE's are scaled to their own volumes. This missed its check. In 16 cases in Pd–Cu–Si and Fe–Ni–B glasses, changes between guests in the main method's mean activation over the host's own atom were set against those in measured activation energies of diffusion (as tabulated by Faupel et al., Rev. Mod. Phys., 2003). They were off by a mean of 0.92 eV, or 105% of their measured size, and 20 of the 45 over 0.3 eV had the right sign. No barrier, binding, substitution energy or vacancy's energy was checked by itself. Sites differ, and one guest's barriers in one host scatter by a median 60% of their mean."], "members": [{"member": "Be", "note": "Beside the vacancy the guest led to an arrangement that is lower for the host's own atom too, and that gain would count as binding."}, {"member": "B", "note": "The guest's places with and without the vacancy are 1.1 Å apart, so the difference between two sites might count as binding."}, {"member": "Na", "note": "The guest's places with and without the vacancy are 2.2 Å apart, so the difference between two sites would count as binding."}, {"member": "Mg", "note": "The guest's places with and without the vacancy are 2.5 Å apart, so the difference between two sites would count as binding."}, {"member": "Al", "note": "Its record lists a doubt.", "r²SCAN": -0.14, "PBEsol": -0.08, "RPBE": -0.17}, {"member": "Si", "note": "Its record lists a doubt.", "r²SCAN": 0.89, "PBEsol": 1.01, "RPBE": 0.78}, {"member": "K", "note": "Its record lists a doubt.", "r²SCAN": 0.87, "PBEsol": 1.2, "RPBE": 0.78}, {"member": "Ti", "r²SCAN": -0.17, "PBEsol": -0.13, "RPBE": -0.19}, {"member": "V", "r²SCAN": -0.14, "PBEsol": -0.19, "RPBE": -0.19}, {"member": "Cr"}, {"member": "Mn"}, {"member": "Fe"}, {"member": "Co"}, {"member": "Ni"}, {"member": "Cu", "note": "Its record lists a doubt.", "r²SCAN": -0.13, "PBEsol": -0.14, "RPBE": -0.12}, {"member": "Zn", "note": "The pair falls from its start with hardly any barrier, so that is no resting place."}, {"member": "Ga", "note": "The pair falls from its start with hardly any barrier, so that is no resting place."}, {"member": "Y", "note": "The guest's places with and without the vacancy are 2.2 Å apart, so the difference between two sites would count as binding."}, {"member": "Zr", "r²SCAN": 0.05, "PBEsol": 0.08, "RPBE": 0.02}, {"member": "Nb", "r²SCAN": -0.15, "PBEsol": -0.13, "RPBE": -0.19}, {"member": "Mo", "r²SCAN": -0.21, "PBEsol": -0.2, "RPBE": -0.24}, {"member": "Ru", "note": "Its record lists a doubt.", "r²SCAN": -0.14, "PBEsol": -0.13, "RPBE": -0.15}, {"member": "Rh", "note": "Its record lists a doubt.", "r²SCAN": -0.08, "PBEsol": -0.08, "RPBE": -0.09}, {"member": "Ag", "note": "The pair falls from its start with hardly any barrier, so that is no resting place."}, {"member": "In", "note": "The pair falls from its start with hardly any barrier, so that is no resting place."}, {"member": "Sn", "note": "Its record lists a doubt.", "r²SCAN": 0.32, "PBEsol": 0.37, "RPBE": 0.25}, {"member": "Sb", "note": "Its record lists a doubt.", "r²SCAN": 0.38, "PBEsol": 0.39, "RPBE": 0.29}, {"member": "La", "note": "The guest's places with and without the vacancy are 2.3 Å apart, so the difference between two sites would count as binding."}, {"member": "Hf", "r²SCAN": -0.05, "PBEsol": 0.01, "RPBE": -0.06}, {"member": "Ta", "r²SCAN": -0.22, "PBEsol": -0.19, "RPBE": -0.26}, {"member": "W", "r²SCAN": -0.29, "PBEsol": -0.27, "RPBE": -0.33}, {"member": "Re", "note": "Its record lists a doubt.", "r²SCAN": -0.27, "PBEsol": -0.25, "RPBE": -0.3}, {"member": "Ir", "note": "Its record lists a doubt.", "r²SCAN": -0.15, "PBEsol": -0.14, "RPBE": -0.15}, {"member": "Pt", "r²SCAN": -0.04, "PBEsol": -0.04, "RPBE": -0.05}, {"member": "Au", "r²SCAN": 0.09, "PBEsol": 0.1, "RPBE": 0.08}, {"member": "Bi", "note": "Its record lists a doubt.", "r²SCAN": 0.48, "PBEsol": 0.52, "RPBE": 0.38}]}, {"quantity": "the hop's barrier, in eV", "methods_and_checks": ["Plane-wave PAW DFT, on paths that a learned potential proposed, in cells of 100 to 120 atoms that learned potentials quenched. The other methods are single points on them, and PBEsol's and RPBE's are scaled to their own volumes. This missed its check. In 16 cases in Pd–Cu–Si and Fe–Ni–B glasses, changes between guests in the main method's mean activation over the host's own atom were set against those in measured activation energies of diffusion (as tabulated by Faupel et al., Rev. Mod. Phys., 2003). They were off by a mean of 0.92 eV, or 105% of their measured size, and 20 of the 45 over 0.3 eV had the right sign. No barrier, binding, substitution energy or vacancy's energy was checked by itself. Sites differ, and one guest's barriers in one host scatter by a median 60% of their mean."], "members": [{"member": "Be", "note": "Its record lists a doubt.", "r²SCAN": 0.83, "PBEsol": 0.87, "RPBE": 0.86}, {"member": "B", "note": "Its record lists a doubt.", "r²SCAN": 0.93, "PBEsol": 0.68, "RPBE": 0.89}, {"member": "Na", "note": "From both sites the guest relaxed to within 1 Å of one place, so it makes no hop between them."}, {"member": "Mg", "note": "From both sites the guest relaxed to within 1 Å of one place, so it makes no hop between them."}, {"member": "Al", "note": "Its record lists a doubt.", "r²SCAN": 0.1, "PBEsol": 0.02, "RPBE": 0.08}, {"member": "Si", "note": "Its record lists a doubt.", "r²SCAN": 0.86, "PBEsol": 0.94, "RPBE": 0.66}, {"member": "K", "note": "From both sites the guest relaxed to within 1 Å of one place, so it makes no hop between them."}, {"member": "Ti", "r²SCAN": 0.22, "PBEsol": 0.25, "RPBE": 0.21}, {"member": "V", "r²SCAN": 0.06, "PBEsol": 0.17, "RPBE": 0.12}, {"member": "Cr"}, {"member": "Mn"}, {"member": "Fe"}, {"member": "Co"}, {"member": "Ni"}, {"member": "Cu", "note": "Its record lists a doubt.", "r²SCAN": 0.22, "PBEsol": 0.17, "RPBE": 0.19}, {"member": "Zn", "note": "The guest hardly rests at its start, as its path rises by under 0.05 eV, on the band or in the single points."}, {"member": "Ga", "note": "The guest hardly rests at its start, as its path rises by under 0.05 eV, on the band or in the single points."}, {"member": "Y", "note": "From both sites the guest relaxed to within 1 Å of one place, so it makes no hop between them."}, {"member": "Zr", "r²SCAN": 0.15, "PBEsol": 0.14, "RPBE": 0.15}, {"member": "Nb", "r²SCAN": 0.29, "PBEsol": 0.31, "RPBE": 0.28}, {"member": "Mo", "r²SCAN": 0.26, "PBEsol": 0.3, "RPBE": 0.33}, {"member": "Ru", "note": "Its record lists a doubt.", "r²SCAN": 0.39, "PBEsol": 0.32, "RPBE": 0.39}, {"member": "Rh", "note": "Its record lists a doubt.", "r²SCAN": 0.51, "PBEsol": 0.39, "RPBE": 0.49}, {"member": "Pd", "r²SCAN": 0.45, "PBEsol": 0.36, "RPBE": 0.44}, {"member": "Ag", "note": "The guest hardly rests at its start, as its path rises by under 0.05 eV, on the band or in the single points."}, {"member": "In", "note": "The guest hardly rests at its start, as its path rises by under 0.05 eV, on the band or in the single points."}, {"member": "Sn", "note": "Its record lists a doubt.", "r²SCAN": 0.2, "PBEsol": 0.17, "RPBE": 0.15}, {"member": "Sb", "note": "Its record lists a doubt.", "r²SCAN": 0.34, "PBEsol": 0.3, "RPBE": 0.29}, {"member": "La", "note": "From both sites the guest relaxed to within 1 Å of one place, so it makes no hop between them."}, {"member": "Hf", "r²SCAN": 0.23, "PBEsol": 0.21, "RPBE": 0.21}, {"member": "Ta", "r²SCAN": 0.47, "PBEsol": 0.48, "RPBE": 0.44}, {"member": "W", "r²SCAN": 0.5, "PBEsol": 0.53, "RPBE": 0.52}, {"member": "Re", "note": "Its record lists a doubt.", "r²SCAN": 0.46, "PBEsol": 0.48, "RPBE": 0.5}, {"member": "Ir", "note": "Its record lists a doubt.", "r²SCAN": 0.45, "PBEsol": 0.35, "RPBE": 0.43}, {"member": "Pt", "r²SCAN": 0.68, "PBEsol": 0.54, "RPBE": 0.65}, {"member": "Au", "r²SCAN": 0.17, "PBEsol": 0.14, "RPBE": 0.16}, {"member": "Bi", "note": "Its record lists a doubt.", "r²SCAN": 0.23, "PBEsol": 0.16, "RPBE": 0.19}]}, {"quantity": "the energy of forming the vacancy beside the guest and making the hop, over that for the host's own atom, in eV", "methods_and_checks": ["Plane-wave PAW DFT, on paths that a learned potential proposed, in cells of 100 to 120 atoms that learned potentials quenched. The other methods are single points on them, and PBEsol's and RPBE's are scaled to their own volumes. This missed its check. In 16 cases in Pd–Cu–Si and Fe–Ni–B glasses, changes between guests in the main method's mean activation over the host's own atom were set against those in measured activation energies of diffusion (as tabulated by Faupel et al., Rev. Mod. Phys., 2003). They were off by a mean of 0.92 eV, or 105% of their measured size, and 20 of the 45 over 0.3 eV had the right sign. No barrier, binding, substitution energy or vacancy's energy was checked by itself. Sites differ, and one guest's barriers in one host scatter by a median 60% of their mean."], "members": [{"member": "Be", "note": "Beside the vacancy the guest led to an arrangement that is lower for the host's own atom too, and that gain would count as binding."}, {"member": "B", "note": "The guest's places with and without the vacancy are 1.1 Å apart, so the difference between two sites might count as binding."}, {"member": "Na", "note": "From both sites the guest relaxed to within 1 Å of one place, so it makes no hop between them."}, {"member": "Mg", "note": "From both sites the guest relaxed to within 1 Å of one place, so it makes no hop between them."}, {"member": "Al", "note": "Its record lists a doubt.", "r²SCAN": -0.2, "PBEsol": -0.26, "RPBE": -0.2}, {"member": "Si", "note": "Its record lists a doubt.", "r²SCAN": -0.47, "PBEsol": -0.43, "RPBE": -0.56}, {"member": "K", "note": "From both sites the guest relaxed to within 1 Å of one place, so it makes no hop between them."}, {"member": "Ti", "r²SCAN": -0.06, "PBEsol": 0.03, "RPBE": -0.04}, {"member": "V", "r²SCAN": -0.24, "PBEsol": 0.0, "RPBE": -0.13}, {"member": "Cr"}, {"member": "Mn"}, {"member": "Fe"}, {"member": "Co"}, {"member": "Ni"}, {"member": "Cu", "note": "Its record lists a doubt.", "r²SCAN": -0.1, "PBEsol": -0.05, "RPBE": -0.13}, {"member": "Zn", "note": "The guest hardly rests at its start, as its path rises by under 0.05 eV, on the band or in the single points."}, {"member": "Ga", "note": "The guest hardly rests at its start, as its path rises by under 0.05 eV, on the band or in the single points."}, {"member": "Y", "note": "From both sites the guest relaxed to within 1 Å of one place, so it makes no hop between them."}, {"member": "Zr", "r²SCAN": -0.35, "PBEsol": -0.31, "RPBE": -0.31}, {"member": "Nb", "r²SCAN": -0.01, "PBEsol": 0.09, "RPBE": 0.03}, {"member": "Mo", "r²SCAN": 0.02, "PBEsol": 0.14, "RPBE": 0.13}, {"member": "Ru", "note": "Its record lists a doubt.", "r²SCAN": 0.08, "PBEsol": 0.1, "RPBE": 0.1}, {"member": "Rh", "note": "Its record lists a doubt.", "r²SCAN": 0.14, "PBEsol": 0.11, "RPBE": 0.14}, {"member": "Ag", "note": "The guest hardly rests at its start, as its path rises by under 0.05 eV, on the band or in the single points."}, {"member": "In", "note": "The guest hardly rests at its start, as its path rises by under 0.05 eV, on the band or in the single points."}, {"member": "Sn", "note": "Its record lists a doubt.", "r²SCAN": -0.57, "PBEsol": -0.55, "RPBE": -0.54}, {"member": "Sb", "note": "Its record lists a doubt.", "r²SCAN": -0.48, "PBEsol": -0.45, "RPBE": -0.45}, {"member": "La", "note": "From both sites the guest relaxed to within 1 Å of one place, so it makes no hop between them."}, {"member": "Hf", "r²SCAN": -0.17, "PBEsol": -0.16, "RPBE": -0.17}, {"member": "Ta", "r²SCAN": 0.25, "PBEsol": 0.31, "RPBE": 0.25}, {"member": "W", "r²SCAN": 0.35, "PBEsol": 0.44, "RPBE": 0.41}, {"member": "Re", "note": "Its record lists a doubt.", "r²SCAN": 0.29, "PBEsol": 0.37, "RPBE": 0.36}, {"member": "Ir", "note": "Its record lists a doubt.", "r²SCAN": 0.15, "PBEsol": 0.13, "RPBE": 0.14}, {"member": "Pt", "r²SCAN": 0.28, "PBEsol": 0.22, "RPBE": 0.26}, {"member": "Au", "r²SCAN": -0.37, "PBEsol": -0.32, "RPBE": -0.37}, {"member": "Bi", "note": "Its record lists a doubt.", "r²SCAN": -0.7, "PBEsol": -0.72, "RPBE": -0.64}]}]}